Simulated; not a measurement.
{"material": "amorphous Ca₀.₆Si₀.₄O₁.₄ on 4H-SiC", "family": "amorphous insulators on GaN and silicon carbide", "design": {"channel": "4H-SiC", "host": "Ca", "guest": "Si", "share": 0.4, "nitrogen": 0}, "what": "one periodic stack of amorphous Ca₀.₆Si₀.₄O₁.₄ and 4H-SiC(0001), with two interfaces", "formula": "Ca27C120H24O75Si138", "method": "Quenched from the melt with the learned potential PET-MAD, and partly relaxed in r²SCAN with the channel's inner planes held. The barriers use this stack's line-up, HSE06 edges for the channel, and dielectric-dependent PBE0 edges for the vibrating glass. The channel is two mirrored halves, whose backs are capped with hydrogen and face each other across a gap.", "check_against_measurements": {"summary": "Barriers for holes were compared with 18 photoemission values from three groups, mostly of simple oxides on GaN. A change of insulator within one group's values was 0.63 eV off, against 1.03 eV for predicting no change, but among the metal oxides alone it was hardly better than predicting no change. Barriers for electrons failed the same check (1.6 eV off, no better than no change), and oxynitrides, the interface's own dipole and the other properties are unchecked.", "properties": {"barrier for holes": {"bar": "missed, with an error in a change of 0.63 eV, where 0.5 was allowed and predicting no change gives 1.03", "least_change_taken_as_resolved": "0.65 eV"}}, "failed": {"barrier for electrons": "an error in a change of 1.63 eV, against a bar of 0.50 and 1.60 for predicting no change"}}, "known_limit": "Against 12 measured cases on GaN and SiC, ten of this method's conduction edges were within about 0.8 eV, as often high as low. MgO's was about 3 eV too low, and that of an oxide of Al and Ti 1.5 eV too high. So a change in the barrier for electrons between insulators was no better than predicting none.", "caveats": ["By our own rule, a cell is partly crystallised if its cations' strongest Bragg peak is over half a perfect crystal's. Glassy ones have 0.15 to 0.4 of it, and some lie between.", "The hybrid's gaps of these glasses can miss those of real films by about 2 eV either way. Silica's is 9.9 eV against a measured 8.9 (Afanas'ev and Stesmans, 2000), and MgO's barriers on GaN are 2.3 eV for holes and 0.1 for electrons, against a measured 1.2 and 2.8 (Supardan and colleagues, 2019)."], "quench_ps": 13.8, "partly_crystallised": false, "strongest_bragg_peak_of_the_cations": 0.286, "barriers_ev": {"electrons": 0.977, "holes": 2.661}, "r2scan_gap_at_one_k_point_ev": 2.542, "largest_force_left_ev_angstrom": 0.09, "structure_from_learned_potential": {"lattice_angstrom": [[9.228, 5.328, 0.0], [-9.228, 5.328, 0.0], [0.0, 0.0, 46.728]], "sites_fractional": [["Si", 0.9941, 0.4976, 0.5874], ["Si", 0.1682, 0.8377, 0.5866], ["Si", 0.0028, 0.0036, 0.5833], ["Si", 0.1695, 0.3362, 0.5848], ["Si", 0.3288, 0.6619, 0.5885], ["Si", 0.3359, 0.1688, 0.584], ["Si", 0.5028, 0.5009, 0.5883], ["Si", 0.6675, 0.8312, 0.5888], ["Si", 0.5039, 0.9992, 0.5887], ["Si", 0.6613, 0.3301, 0.5859], ["Si", 0.839, 0.6696, 0.5858], ["Si", 0.8357, 0.1645, 0.5876], ["C", 0.1631, 0.6665, 0.5744], ["C", 0.3368, 0.0006, 0.5738], ["C", 0.1688, 0.1691, 0.5711], ["C", 0.3361, 0.501, 0.5733], ["C", 0.4998, 0.8306, 0.5746], ["C", 0.4991, 0.3351, 0.5721], ["C", 0.6698, 0.6673, 0.5741], ["C", 0.8326, 0.9978, 0.5732], ["C", 0.669, 0.1654, 0.5735], ["C", 0.8311, 0.4994, 0.5731], ["C", 0.0029, 0.8361, 0.5721], ["C", 0.0006, 0.3343, 0.5737], ["Si", 0.166, 0.6665, 0.5333], ["Si", 0.3344, 0.9998, 0.5328], ["Si", 0.1672, 0.1675, 0.5315], ["Si", 0.3343, 0.5005, 0.5329], ["Si", 0.5001, 0.8328, 0.5337], ["Si", 0.4998, 0.334, 0.5323], ["Si", 0.6668, 0.6667, 0.5332], ["Si", 0.8321, 0.9992, 0.5327], ["Si", 0.6669, 0.1659, 0.5331], ["Si", 0.8329, 0.4998, 0.5327], ["Si", 0.0003, 0.8335, 0.532], ["Si", 0.9998, 0.3337, 0.5328], ["C", 0.1667, 0.5, 0.5192], ["C", 0.3333, 0.8333, 0.5192], ["C", 0.1667, 1.0, 0.5192], ["C", 0.3333, 0.3333, 0.5192], ["C", 0.5, 0.6667, 0.5192], ["C", 0.5, 0.1667, 0.5192], ["C", 0.6667, 0.5, 0.5192], ["C", 0.8333, 0.8333, 0.5192], ["C", 0.6667, 1.0, 0.5192], ["C", 0.8333, 0.3333, 0.5192], ["C", 0.0, 0.6667, 0.5192], ["C", 0.0, 0.1667, 0.5192], ["Si", 0.1667, 0.5, 0.4787], ["Si", 0.3333, 0.8333, 0.4787], ["Si", 0.1667, 1.0, 0.4787], ["Si", 0.3333, 0.3333, 0.4787], ["Si", 0.5, 0.6667, 0.4787], ["Si", 0.5, 0.1667, 0.4787], ["Si", 0.6667, 0.5, 0.4787], ["Si", 0.8333, 0.8333, 0.4787], ["Si", 0.6667, 1.0, 0.4787], ["Si", 0.8333, 0.3333, 0.4787], ["Si", 0.0, 0.6667, 0.4787], ["Si", 0.0, 0.1667, 0.4787], ["C", 0.1667, 0.6667, 0.4652], ["C", 0.3333, 0.0, 0.4652], ["C", 0.1667, 0.1667, 0.4652], ["C", 0.3333, 0.5, 0.4652], ["C", 0.5, 0.8333, 0.4652], ["C", 0.5, 0.3333, 0.4652], ["C", 0.6667, 0.6667, 0.4652], ["C", 0.8333, 0.0, 0.4652], ["C", 0.6667, 0.1667, 0.4652], ["C", 0.8333, 0.5, 0.4652], ["C", 0.0, 0.8333, 0.4652], ["C", 0.0, 0.3333, 0.4652], ["Si", 0.1667, 0.6667, 0.4248], ["Si", 0.3333, 0.0, 0.4248], ["Si", 0.1667, 0.1667, 0.4248], ["Si", 0.3333, 0.5, 0.4248], ["Si", 0.5, 0.8333, 0.4248], ["Si", 0.5, 0.3333, 0.4248], ["Si", 0.6667, 0.6667, 0.4248], ["Si", 0.8333, 0.0, 0.4248], ["Si", 0.6667, 0.1667, 0.4248], ["Si", 0.8333, 0.5, 0.4248], ["Si", 0.0, 0.8333, 0.4248], ["Si", 0.0, 0.3333, 0.4248], ["C", 1.0, 0.5, 0.4115], ["C", 0.1667, 0.8333, 0.4115], ["C", 0.0, 0.0, 0.4115], ["C", 0.1667, 0.3333, 0.4115], ["C", 0.3333, 0.6667, 0.4115], ["C", 0.3333, 0.1667, 0.4115], ["C", 0.5, 0.5, 0.4115], ["C", 0.6667, 0.8333, 0.4115], ["C", 0.5, 1.0, 0.4115], ["C", 0.6667, 0.3333, 0.4115], ["C", 0.8333, 0.6667, 0.4115], ["C", 0.8333, 0.1667, 0.4115], ["Si", 1.0, 0.5, 0.3709], ["Si", 0.1667, 0.8333, 0.3709], ["Si", 0.0, 0.0, 0.3709], ["Si", 0.1667, 0.3333, 0.3709], ["Si", 0.3333, 0.6667, 0.3709], ["Si", 0.3333, 0.1667, 0.3709], ["Si", 0.5, 0.5, 0.3709], ["Si", 0.6667, 0.8333, 0.3709], ["Si", 0.5, 1.0, 0.3709], ["Si", 0.6667, 0.3333, 0.3709], ["Si", 0.8333, 0.6667, 0.3709], ["Si", 0.8333, 0.1667, 0.3709], ["C", 0.1667, 0.6667, 0.3574], ["C", 0.3333, 0.0, 0.3574], ["C", 0.1667, 0.1667, 0.3574], ["C", 0.3333, 0.5, 0.3574], ["C", 0.5, 0.8333, 0.3574], ["C", 0.5, 0.3333, 0.3574], ["C", 0.6667, 0.6667, 0.3574], ["C", 0.8333, 0.0, 0.3574], ["C", 0.6667, 0.1667, 0.3574], ["C", 0.8333, 0.5, 0.3574], ["C", 0.0, 0.8333, 0.3574], ["C", 0.0, 0.3333, 0.3574], ["H", 0.1667, 0.6667, 0.3345], ["H", 0.3333, 0.0, 0.3345], ["H", 0.1667, 0.1667, 0.3345], ["H", 0.3333, 0.5, 0.3345], ["H", 0.5, 0.8333, 0.3345], ["H", 0.5, 0.3333, 0.3345], ["H", 0.6667, 0.6667, 0.3345], ["H", 0.8333, 0.0, 0.3345], ["H", 0.6667, 0.1667, 0.3345], ["H", 0.8333, 0.5, 0.3345], ["H", 0.0, 0.8333, 0.3345], ["H", 0.0, 0.3333, 0.3345], ["Si", 0.0024, 0.5041, 0.9973], ["Si", 0.1698, 0.8367, 0.9995], ["Si", 0.0042, 0.0029, 0.9999], ["Si", 0.1691, 0.3405, 0.9976], ["Si", 0.3346, 0.6701, 0.0027], ["Si", 0.3376, 0.1688, 0.0009], ["Si", 0.5, 0.5053, 0.0014], ["Si", 0.6649, 0.8365, 0.0037], ["Si", 0.5001, 0.0081, 0.0007], ["Si", 0.6651, 0.334, 0.0004], ["Si", 0.8323, 0.6749, 0.0002], ["Si", 0.8346, 0.1729, 0.9982], ["C", 0.1667, 0.6694, 0.0129], ["C", 0.3324, 0.0016, 0.0143], ["C", 0.1692, 0.1712, 0.012], ["C", 0.3334, 0.5025, 0.0145], ["C", 0.4994, 0.8401, 0.0148], ["C", 0.5011, 0.3382, 0.0136], ["C", 0.6664, 0.6696, 0.0151], ["C", 0.8362, 0.0043, 0.0126], ["C", 0.6686, 0.1707, 0.0141], ["C", 0.8335, 0.5046, 0.0113], ["C", 0.0027, 0.8362, 0.0134], ["C", 0.0014, 0.3375, 0.0123], ["Si", 0.1661, 0.6667, 0.0537], ["Si", 0.3328, 0.9999, 0.0543], ["Si", 0.1669, 0.1676, 0.0533], ["Si", 0.3327, 0.4997, 0.0543], ["Si", 0.4997, 0.8348, 0.0547], ["Si", 0.5002, 0.3342, 0.0541], ["Si", 0.6667, 0.6667, 0.0548], ["Si", 0.8345, 0.0015, 0.0537], ["Si", 0.6675, 0.1676, 0.054], ["Si", 0.8336, 0.5005, 0.053], ["Si", 0.0007, 0.8338, 0.0539], ["Si", 0.0003, 0.3343, 0.0529], ["C", 0.1667, 0.5, 0.0672], ["C", 0.3333, 0.8333, 0.0672], ["C", 0.1667, 1.0, 0.0672], ["C", 0.3333, 0.3333, 0.0672], ["C", 0.5, 0.6667, 0.0672], ["C", 0.5, 0.1667, 0.0672], ["C", 0.6667, 0.5, 0.0672], ["C", 0.8333, 0.8333, 0.0672], ["C", 0.6667, 1.0, 0.0672], ["C", 0.8333, 0.3333, 0.0672], ["C", 0.0, 0.6667, 0.0672], ["C", 0.0, 0.1667, 0.0672], ["Si", 0.1667, 0.5, 0.1078], ["Si", 0.3333, 0.8333, 0.1078], ["Si", 0.1667, 1.0, 0.1078], ["Si", 0.3333, 0.3333, 0.1078], ["Si", 0.5, 0.6667, 0.1078], ["Si", 0.5, 0.1667, 0.1078], ["Si", 0.6667, 0.5, 0.1078], ["Si", 0.8333, 0.8333, 0.1078], ["Si", 0.6667, 1.0, 0.1078], ["Si", 0.8333, 0.3333, 0.1078], ["Si", 0.0, 0.6667, 0.1078], ["Si", 0.0, 0.1667, 0.1078], ["C", 0.1667, 0.6667, 0.1213], ["C", 0.3333, 0.0, 0.1213], ["C", 0.1667, 0.1667, 0.1213], ["C", 0.3333, 0.5, 0.1213], ["C", 0.5, 0.8333, 0.1213], ["C", 0.5, 0.3333, 0.1213], ["C", 0.6667, 0.6667, 0.1213], ["C", 0.8333, 0.0, 0.1213], ["C", 0.6667, 0.1667, 0.1213], ["C", 0.8333, 0.5, 0.1213], ["C", 0.0, 0.8333, 0.1213], ["C", 0.0, 0.3333, 0.1213], ["Si", 0.1667, 0.6667, 0.1617], ["Si", 0.3333, 0.0, 0.1617], ["Si", 0.1667, 0.1667, 0.1617], ["Si", 0.3333, 0.5, 0.1617], ["Si", 0.5, 0.8333, 0.1617], ["Si", 0.5, 0.3333, 0.1617], ["Si", 0.6667, 0.6667, 0.1617], ["Si", 0.8333, 0.0, 0.1617], ["Si", 0.6667, 0.1667, 0.1617], ["Si", 0.8333, 0.5, 0.1617], ["Si", 0.0, 0.8333, 0.1617], ["Si", 0.0, 0.3333, 0.1617], ["C", 1.0, 0.5, 0.175], ["C", 0.1667, 0.8333, 0.175], ["C", 0.0, 0.0, 0.175], ["C", 0.1667, 0.3333, 0.175], ["C", 0.3333, 0.6667, 0.175], ["C", 0.3333, 0.1667, 0.175], ["C", 0.5, 0.5, 0.175], ["C", 0.6667, 0.8333, 0.175], ["C", 0.5, 1.0, 0.175], ["C", 0.6667, 0.3333, 0.175], ["C", 0.8333, 0.6667, 0.175], ["C", 0.8333, 0.1667, 0.175], ["Si", 1.0, 0.5, 0.2155], ["Si", 0.1667, 0.8333, 0.2155], ["Si", 0.0, 0.0, 0.2155], ["Si", 0.1667, 0.3333, 0.2155], ["Si", 0.3333, 0.6667, 0.2155], ["Si", 0.3333, 0.1667, 0.2155], ["Si", 0.5, 0.5, 0.2155], ["Si", 0.6667, 0.8333, 0.2155], ["Si", 0.5, 1.0, 0.2155], ["Si", 0.6667, 0.3333, 0.2155], ["Si", 0.8333, 0.6667, 0.2155], ["Si", 0.8333, 0.1667, 0.2155], ["C", 0.1667, 0.6667, 0.229], ["C", 0.3333, 0.0, 0.229], ["C", 0.1667, 0.1667, 0.229], ["C", 0.3333, 0.5, 0.229], ["C", 0.5, 0.8333, 0.229], ["C", 0.5, 0.3333, 0.229], ["C", 0.6667, 0.6667, 0.229], ["C", 0.8333, 0.0, 0.229], ["C", 0.6667, 0.1667, 0.229], ["C", 0.8333, 0.5, 0.229], ["C", 0.0, 0.8333, 0.229], ["C", 0.0, 0.3333, 0.229], ["H", 0.1667, 0.6667, 0.2519], ["H", 0.3333, 0.0, 0.2519], ["H", 0.1667, 0.1667, 0.2519], ["H", 0.3333, 0.5, 0.2519], ["H", 0.5, 0.8333, 0.2519], ["H", 0.5, 0.3333, 0.2519], ["H", 0.6667, 0.6667, 0.2519], ["H", 0.8333, 0.0, 0.2519], ["H", 0.6667, 0.1667, 0.2519], ["H", 0.8333, 0.5, 0.2519], ["H", 0.0, 0.8333, 0.2519], ["H", 0.0, 0.3333, 0.2519], ["O", 0.8712, 0.6898, 0.6214], ["O", 0.4902, 0.942, 0.7063], ["O", 0.5773, 0.1304, 0.9194], ["O", 0.7756, 0.7909, 0.7459], ["O", 0.1191, 0.3463, 0.7186], ["O", 0.1788, 0.9107, 0.7766], ["O", 0.3141, 0.2724, 0.7726], ["O", 0.8239, 0.1721, 0.9637], ["O", 0.8125, 0.8913, 0.924], ["Si", 0.1636, 0.8562, 0.9298], ["Ca", 0.8269, 0.3576, 0.9333], ["O", 0.9604, 0.8572, 0.665], ["Si", 0.4031, 0.1861, 0.8376], ["O", 0.4994, 0.7052, 0.9212], ["O", 0.4636, 0.4766, 0.6877], ["Ca", 0.6721, 0.992, 0.9362], ["O", 0.3605, 0.1673, 0.9662], ["Ca", 0.6842, 0.9289, 0.7233], ["Ca", 0.1704, 0.4053, 0.67], ["O", 0.4977, 0.0272, 0.9659], ["O", 0.5133, 0.1715, 0.7377], ["O", 0.2114, 0.7654, 0.9092], ["Ca", 0.3957, 0.9974, 0.8885], ["Si", 0.4601, 0.0778, 0.7078], ["Ca", 0.0309, 0.0764, 0.8615], ["O", 0.5852, 0.4841, 0.7747], ["O", 0.8425, 0.1541, 0.6222], ["O", 0.7749, 0.2525, 0.8165], ["O", 0.6452, 0.3144, 0.9651], ["Ca", 0.6843, 0.707, 0.8943], ["O", 0.9963, 0.429, 0.8999], ["Ca", 0.5891, 0.7153, 0.7773], ["O", 0.2506, 0.0204, 0.9182], ["Si", 0.0151, 0.7803, 0.6427], ["Ca", 0.1133, 0.0743, 0.7888], ["O", 0.8776, 0.8214, 0.862], ["O", 0.1836, 0.3533, 0.9634], ["O", 0.9683, 0.4831, 0.6223], ["Ca", 0.8572, 0.9959, 0.6522], ["O", 0.6018, 0.9466, 0.782], ["O", 0.48, 0.2284, 0.8699], ["O", 0.1772, 0.1823, 0.6657], ["Ca", 0.2098, 0.4832, 0.7609], ["O", 0.7048, 0.6894, 0.8171], ["O", 0.4841, 0.3437, 0.8207], ["Si", 0.4338, 0.4011, 0.7919], ["O", 0.916, 0.6596, 0.7719], ["O", 0.9955, 0.2977, 0.8502], ["O", 0.5047, 0.5329, 0.9661], ["Ca", 0.6878, 0.6438, 0.6554], ["O", 0.5124, 0.5017, 0.6229], ["Ca", 0.43, 0.0137, 0.7753], ["O", 0.3259, 0.6316, 0.6864], ["O", 0.3556, 0.6727, 0.9674], ["Si", 0.0862, 0.7615, 0.7597], ["O", 0.2863, 0.0023, 0.7035], ["Si", 0.9034, 0.8481, 0.9444], ["Si", 0.4622, 0.6207, 0.7], ["Ca", 0.7575, 0.5107, 0.8077], ["O", 0.8317, 0.2095, 0.735], ["O", 0.1561, 0.8533, 0.622], ["O", 0.4786, 0.2975, 0.9232], ["O", 0.1044, 0.2482, 0.8954], ["Si", 0.8399, 0.6862, 0.7413], ["O", 0.4522, 0.6146, 0.7349], ["Ca", 0.6347, 0.0192, 0.8283], ["O", 0.991, 0.7951, 0.9229], ["O", 0.0085, 0.5113, 0.9628], ["O", 0.6387, 0.8188, 0.9688], ["O", 0.3833, 0.5176, 0.8004], ["Ca", 0.8411, 0.145, 0.7804], ["O", 0.5098, 0.4838, 0.8811], ["Ca", 0.6883, 0.1896, 0.6466], ["O", 0.6746, 0.8281, 0.6241], ["Si", 0.9719, 0.1963, 0.7247], ["O", 0.8253, 0.7065, 0.9657], ["O", 0.2309, 0.126, 0.837], ["O", 0.6308, 0.8248, 0.8539], ["Si", 0.9247, 0.4991, 0.6552], ["O", 0.0006, 0.1114, 0.7513], ["Ca", 0.2251, 0.76, 0.7033], ["O", 0.3104, 0.6437, 0.6224], ["Ca", 0.4692, 0.8034, 0.6499], ["O", 0.0283, 0.0273, 0.619], ["Ca", 0.9643, 0.6101, 0.8789], ["O", 0.6094, 0.7623, 0.6865], ["O", 0.0474, 0.6709, 0.6631], ["Ca", 0.1998, 0.5617, 0.9293], ["O", 0.4428, 0.0645, 0.8269], ["Si", 0.5041, 0.1813, 0.9463], ["O", 0.6372, 0.3175, 0.6197], ["O", 0.733, 0.4606, 0.8963], ["Ca", 0.0824, 0.0062, 0.7034], ["Ca", 0.2283, 0.2194, 0.9325], ["O", 0.0348, 0.3753, 0.7955], ["O", 0.9491, 0.5182, 0.8348], ["Ca", 0.4929, 0.3851, 0.7318], ["Si", 0.5008, 0.6746, 0.9541], ["O", 0.7694, 0.4775, 0.6644], ["Si", 0.1726, 0.1703, 0.6319], ["O", 0.7453, 0.5371, 0.7251], ["O", 0.1757, 0.8384, 0.9643], ["O", 0.0107, 0.9914, 0.9642], ["Si", 0.9448, 0.371, 0.8238], ["O", 0.9447, 0.3851, 0.6746], ["O", 0.0145, 0.7845, 0.7287], ["O", 0.8674, 0.9905, 0.8213], ["O", 0.1773, 0.6846, 0.7513], ["O", 0.5562, 0.2012, 0.6839], ["Ca", 0.4861, 0.324, 0.6534], ["Ca", 0.4267, 0.5707, 0.848], ["Si", 0.7739, 0.8305, 0.8371], ["O", 0.508, 0.9977, 0.6235], ["O", 0.1699, 0.3148, 0.6205], ["O", 0.2388, 0.5207, 0.8746], ["Si", 0.0874, 0.3758, 0.8798], ["Ca", 0.7716, 0.3547, 0.7097], ["O", 0.9063, 0.078, 0.6981], ["Si", 0.5574, 0.3722, 0.8926], ["O", 0.3166, 0.1711, 0.6198]]}, "structure_after_r2scan": {"lattice_angstrom": [[9.228, 5.328, 0.0], [-9.228, 5.328, 0.0], [0.0, 0.0, 46.728]], "sites_fractional": [["Si", 0.9937, 0.4952, 0.5871], ["Si", 0.167, 0.835, 0.5863], ["Si", 0.0019, 0.0011, 0.5831], ["Si", 0.1687, 0.3338, 0.585], ["Si", 0.3279, 0.6599, 0.5883], ["Si", 0.335, 0.1664, 0.5838], ["Si", 0.5021, 0.4985, 0.5882], ["Si", 0.6668, 0.829, 0.5885], ["Si", 0.5023, 0.9966, 0.5886], ["Si", 0.6605, 0.3279, 0.5858], ["Si", 0.8382, 0.6669, 0.5854], ["Si", 0.835, 0.1628, 0.5875], ["C", 0.1625, 0.6647, 0.5743], ["C", 0.3358, 0.9986, 0.5737], ["C", 0.168, 0.1672, 0.571], ["C", 0.3352, 0.4989, 0.5734], ["C", 0.499, 0.8287, 0.5746], ["C", 0.4984, 0.333, 0.5721], ["C", 0.6692, 0.6653, 0.5741], ["C", 0.8321, 0.9962, 0.5732], ["C", 0.6681, 0.1635, 0.5735], ["C", 0.8305, 0.4971, 0.573], ["C", 0.0018, 0.834, 0.572], ["C", 0.0004, 0.3325, 0.5737], ["Si", 0.1658, 0.6662, 0.5333], ["Si", 0.3343, 0.9994, 0.5328], ["Si", 0.1672, 0.1673, 0.5315], ["Si", 0.3341, 0.5, 0.533], ["Si", 0.5001, 0.8324, 0.5337], ["Si", 0.4996, 0.3336, 0.5323], ["Si", 0.6667, 0.6663, 0.5332], ["Si", 0.832, 0.9988, 0.5327], ["Si", 0.6669, 0.1655, 0.5331], ["Si", 0.8326, 0.4993, 0.5327], ["Si", 0.0001, 0.8331, 0.532], ["Si", 0.9998, 0.3334, 0.5329], ["C", 0.1667, 0.5, 0.5192], ["C", 0.3333, 0.8333, 0.5192], ["C", 0.1667, 1.0, 0.5192], ["C", 0.3333, 0.3333, 0.5192], ["C", 0.5, 0.6667, 0.5192], ["C", 0.5, 0.1667, 0.5192], ["C", 0.6667, 0.5, 0.5192], ["C", 0.8333, 0.8333, 0.5192], ["C", 0.6667, 1.0, 0.5192], ["C", 0.8333, 0.3333, 0.5192], ["C", 0.0, 0.6667, 0.5192], ["C", 0.0, 0.1667, 0.5192], ["Si", 0.1667, 0.5, 0.4787], ["Si", 0.3333, 0.8333, 0.4787], ["Si", 0.1667, 1.0, 0.4787], ["Si", 0.3333, 0.3333, 0.4787], ["Si", 0.5, 0.6667, 0.4787], ["Si", 0.5, 0.1667, 0.4787], ["Si", 0.6667, 0.5, 0.4787], ["Si", 0.8333, 0.8333, 0.4787], ["Si", 0.6667, 1.0, 0.4787], ["Si", 0.8333, 0.3333, 0.4787], ["Si", 0.0, 0.6667, 0.4787], ["Si", 0.0, 0.1667, 0.4787], ["C", 0.1667, 0.6667, 0.4652], ["C", 0.3333, 0.0, 0.4652], ["C", 0.1667, 0.1667, 0.4652], ["C", 0.3333, 0.5, 0.4652], ["C", 0.5, 0.8333, 0.4652], ["C", 0.5, 0.3333, 0.4652], ["C", 0.6667, 0.6667, 0.4652], ["C", 0.8333, 0.0, 0.4652], ["C", 0.6667, 0.1667, 0.4652], ["C", 0.8333, 0.5, 0.4652], ["C", 0.0, 0.8333, 0.4652], ["C", 0.0, 0.3333, 0.4652], ["Si", 0.1667, 0.6667, 0.4248], ["Si", 0.3333, 0.0, 0.4248], ["Si", 0.1667, 0.1667, 0.4248], ["Si", 0.3333, 0.5, 0.4248], ["Si", 0.5, 0.8333, 0.4248], ["Si", 0.5, 0.3333, 0.4248], ["Si", 0.6667, 0.6667, 0.4248], ["Si", 0.8333, 0.0, 0.4248], ["Si", 0.6667, 0.1667, 0.4248], ["Si", 0.8333, 0.5, 0.4248], ["Si", 0.0, 0.8333, 0.4248], ["Si", 0.0, 0.3333, 0.4248], ["C", 1.0, 0.5, 0.4115], ["C", 0.1667, 0.8333, 0.4115], ["C", 0.0, 0.0, 0.4115], ["C", 0.1667, 0.3333, 0.4115], ["C", 0.3333, 0.6667, 0.4115], ["C", 0.3333, 0.1667, 0.4115], ["C", 0.5, 0.5, 0.4115], ["C", 0.6667, 0.8333, 0.4115], ["C", 0.5, 1.0, 0.4115], ["C", 0.6667, 0.3333, 0.4115], ["C", 0.8333, 0.6667, 0.4115], ["C", 0.8333, 0.1667, 0.4115], ["Si", 1.0, 0.5, 0.3709], ["Si", 0.1667, 0.8333, 0.3709], ["Si", 0.0, 0.0, 0.3709], ["Si", 0.1667, 0.3333, 0.3709], ["Si", 0.3333, 0.6667, 0.3709], ["Si", 0.3333, 0.1667, 0.3709], ["Si", 0.5, 0.5, 0.3709], ["Si", 0.6667, 0.8333, 0.3709], ["Si", 0.5, 1.0, 0.3709], ["Si", 0.6667, 0.3333, 0.3709], ["Si", 0.8333, 0.6667, 0.3709], ["Si", 0.8333, 0.1667, 0.3709], ["C", 0.1667, 0.6667, 0.3574], ["C", 0.3333, 0.0, 0.3574], ["C", 0.1667, 0.1667, 0.3574], ["C", 0.3333, 0.5, 0.3574], ["C", 0.5, 0.8333, 0.3574], ["C", 0.5, 0.3333, 0.3574], ["C", 0.6667, 0.6667, 0.3574], ["C", 0.8333, 0.0, 0.3574], ["C", 0.6667, 0.1667, 0.3574], ["C", 0.8333, 0.5, 0.3574], ["C", 0.0, 0.8333, 0.3574], ["C", 0.0, 0.3333, 0.3574], ["H", 0.1667, 0.6667, 0.3345], ["H", 0.3333, 0.0, 0.3345], ["H", 0.1667, 0.1667, 0.3345], ["H", 0.3333, 0.5, 0.3345], ["H", 0.5, 0.8333, 0.3345], ["H", 0.5, 0.3333, 0.3345], ["H", 0.6667, 0.6667, 0.3345], ["H", 0.8333, 0.0, 0.3345], ["H", 0.6667, 0.1667, 0.3345], ["H", 0.8333, 0.5, 0.3345], ["H", 0.0, 0.8333, 0.3345], ["H", 0.0, 0.3333, 0.3345], ["Si", 0.0006, 0.5017, 0.9972], ["Si", 0.1683, 0.8343, 0.9995], ["Si", 0.0025, 0.0006, 0.9998], ["Si", 0.168, 0.3385, 0.9975], ["Si", 0.334, 0.6682, 0.0021], ["Si", 0.3363, 0.1665, 0.0007], ["Si", 0.4991, 0.5033, 0.0013], ["Si", 0.6634, 0.8338, 0.0033], ["Si", 0.4987, 0.0057, 0.0007], ["Si", 0.6634, 0.332, 0.0002], ["Si", 0.831, 0.673, 0.0002], ["Si", 0.8333, 0.1706, 0.9982], ["C", 0.1661, 0.6675, 0.0126], ["C", 0.3311, 0.9996, 0.0142], ["C", 0.1681, 0.1692, 0.0117], ["C", 0.3324, 0.5009, 0.0142], ["C", 0.4985, 0.8381, 0.0145], ["C", 0.4997, 0.3362, 0.0135], ["C", 0.6655, 0.6678, 0.015], ["C", 0.8348, 0.002, 0.0123], ["C", 0.6675, 0.169, 0.0139], ["C", 0.8321, 0.5029, 0.0111], ["C", 0.0016, 0.8345, 0.0133], ["C", 0.0004, 0.3356, 0.0121], ["Si", 0.1662, 0.6663, 0.0535], ["Si", 0.3326, 0.9994, 0.0542], ["Si", 0.1667, 0.1672, 0.0532], ["Si", 0.3325, 0.4994, 0.0541], ["Si", 0.4994, 0.8346, 0.0545], ["Si", 0.4999, 0.334, 0.054], ["Si", 0.6664, 0.6663, 0.0547], ["Si", 0.8341, 0.0009, 0.0536], ["Si", 0.6672, 0.1672, 0.0539], ["Si", 0.8332, 0.5002, 0.053], ["Si", 0.0006, 0.8335, 0.0538], ["Si", 0.0001, 0.3339, 0.0529], ["C", 0.1667, 0.5, 0.0672], ["C", 0.3333, 0.8333, 0.0672], ["C", 0.1667, 1.0, 0.0672], ["C", 0.3333, 0.3333, 0.0672], ["C", 0.5, 0.6667, 0.0672], ["C", 0.5, 0.1667, 0.0672], ["C", 0.6667, 0.5, 0.0672], ["C", 0.8333, 0.8333, 0.0672], ["C", 0.6667, 1.0, 0.0672], ["C", 0.8333, 0.3333, 0.0672], ["C", 0.0, 0.6667, 0.0672], ["C", 0.0, 0.1667, 0.0672], ["Si", 0.1667, 0.5, 0.1078], ["Si", 0.3333, 0.8333, 0.1078], ["Si", 0.1667, 1.0, 0.1078], ["Si", 0.3333, 0.3333, 0.1078], ["Si", 0.5, 0.6667, 0.1078], ["Si", 0.5, 0.1667, 0.1078], ["Si", 0.6667, 0.5, 0.1078], ["Si", 0.8333, 0.8333, 0.1078], ["Si", 0.6667, 1.0, 0.1078], ["Si", 0.8333, 0.3333, 0.1078], ["Si", 0.0, 0.6667, 0.1078], ["Si", 0.0, 0.1667, 0.1078], ["C", 0.1667, 0.6667, 0.1213], ["C", 0.3333, 0.0, 0.1213], ["C", 0.1667, 0.1667, 0.1213], ["C", 0.3333, 0.5, 0.1213], ["C", 0.5, 0.8333, 0.1213], ["C", 0.5, 0.3333, 0.1213], ["C", 0.6667, 0.6667, 0.1213], ["C", 0.8333, 0.0, 0.1213], ["C", 0.6667, 0.1667, 0.1213], ["C", 0.8333, 0.5, 0.1213], ["C", 0.0, 0.8333, 0.1213], ["C", 0.0, 0.3333, 0.1213], ["Si", 0.1667, 0.6667, 0.1617], ["Si", 0.3333, 0.0, 0.1617], ["Si", 0.1667, 0.1667, 0.1617], ["Si", 0.3333, 0.5, 0.1617], ["Si", 0.5, 0.8333, 0.1617], ["Si", 0.5, 0.3333, 0.1617], ["Si", 0.6667, 0.6667, 0.1617], ["Si", 0.8333, 0.0, 0.1617], ["Si", 0.6667, 0.1667, 0.1617], ["Si", 0.8333, 0.5, 0.1617], ["Si", 0.0, 0.8333, 0.1617], ["Si", 0.0, 0.3333, 0.1617], ["C", 1.0, 0.5, 0.175], ["C", 0.1667, 0.8333, 0.175], ["C", 0.0, 0.0, 0.175], ["C", 0.1667, 0.3333, 0.175], ["C", 0.3333, 0.6667, 0.175], ["C", 0.3333, 0.1667, 0.175], ["C", 0.5, 0.5, 0.175], ["C", 0.6667, 0.8333, 0.175], ["C", 0.5, 1.0, 0.175], ["C", 0.6667, 0.3333, 0.175], ["C", 0.8333, 0.6667, 0.175], ["C", 0.8333, 0.1667, 0.175], ["Si", 1.0, 0.5, 0.2155], ["Si", 0.1667, 0.8333, 0.2155], ["Si", 0.0, 0.0, 0.2155], ["Si", 0.1667, 0.3333, 0.2155], ["Si", 0.3333, 0.6667, 0.2155], ["Si", 0.3333, 0.1667, 0.2155], ["Si", 0.5, 0.5, 0.2155], ["Si", 0.6667, 0.8333, 0.2155], ["Si", 0.5, 1.0, 0.2155], ["Si", 0.6667, 0.3333, 0.2155], ["Si", 0.8333, 0.6667, 0.2155], ["Si", 0.8333, 0.1667, 0.2155], ["C", 0.1667, 0.6667, 0.229], ["C", 0.3333, 0.0, 0.229], ["C", 0.1667, 0.1667, 0.229], ["C", 0.3333, 0.5, 0.229], ["C", 0.5, 0.8333, 0.229], ["C", 0.5, 0.3333, 0.229], ["C", 0.6667, 0.6667, 0.229], ["C", 0.8333, 0.0, 0.229], ["C", 0.6667, 0.1667, 0.229], ["C", 0.8333, 0.5, 0.229], ["C", 0.0, 0.8333, 0.229], ["C", 0.0, 0.3333, 0.229], ["H", 0.1667, 0.6667, 0.2519], ["H", 0.3333, 0.0, 0.2519], ["H", 0.1667, 0.1667, 0.2519], ["H", 0.3333, 0.5, 0.2519], ["H", 0.5, 0.8333, 0.2519], ["H", 0.5, 0.3333, 0.2519], ["H", 0.6667, 0.6667, 0.2519], ["H", 0.8333, 0.0, 0.2519], ["H", 0.6667, 0.1667, 0.2519], ["H", 0.8333, 0.5, 0.2519], ["H", 0.0, 0.8333, 0.2519], ["H", 0.0, 0.3333, 0.2519], ["O", 0.8701, 0.6843, 0.621], ["O", 0.49, 0.9326, 0.7057], ["O", 0.5779, 0.1264, 0.9195], ["O", 0.7785, 0.7768, 0.7455], ["O", 0.1144, 0.3348, 0.7184], ["O", 0.179, 0.8974, 0.7763], ["O", 0.3083, 0.2713, 0.7719], ["O", 0.8233, 0.1685, 0.9636], ["O", 0.811, 0.8852, 0.9232], ["Si", 0.1594, 0.8464, 0.9298], ["Ca", 0.8219, 0.3514, 0.9339], ["O", 0.9573, 0.8495, 0.6647], ["Si", 0.4062, 0.1647, 0.8373], ["O", 0.5009, 0.6948, 0.9202], ["O", 0.4599, 0.4647, 0.6879], ["Ca", 0.6739, 0.9885, 0.9364], ["O", 0.3584, 0.1628, 0.966], ["Ca", 0.6813, 0.9132, 0.7234], ["Ca", 0.1688, 0.3965, 0.6699], ["O", 0.4959, 0.0235, 0.9657], ["O", 0.504, 0.1529, 0.7389], ["O", 0.2034, 0.7516, 0.9095], ["Ca", 0.396, 0.9867, 0.8892], ["Si", 0.4569, 0.0665, 0.7081], ["Ca", 0.0384, 0.0596, 0.8623], ["O", 0.5856, 0.4707, 0.7742], ["O", 0.8408, 0.1518, 0.6221], ["O", 0.7765, 0.2351, 0.8163], ["O", 0.6417, 0.311, 0.9649], ["Ca", 0.6896, 0.692, 0.8946], ["O", 0.9859, 0.4081, 0.8999], ["Ca", 0.5955, 0.7003, 0.7779], ["O", 0.2482, 0.0103, 0.9178], ["Si", 0.0135, 0.7742, 0.6424], ["Ca", 0.1151, 0.0634, 0.7884], ["O", 0.8856, 0.8044, 0.8622], ["O", 0.1815, 0.3499, 0.9631], ["O", 0.9674, 0.4786, 0.622], ["Ca", 0.8577, 0.9927, 0.6514], ["O", 0.6053, 0.9294, 0.7826], ["O", 0.4835, 0.2167, 0.8693], ["O", 0.1721, 0.173, 0.6657], ["Ca", 0.2128, 0.4656, 0.7608], ["O", 0.7263, 0.68, 0.8153], ["O", 0.4872, 0.3128, 0.8177], ["Si", 0.4358, 0.3874, 0.7921], ["O", 0.9176, 0.6416, 0.7713], ["O", 0.9971, 0.2823, 0.8503], ["O", 0.5034, 0.5285, 0.9659], ["Ca", 0.688, 0.6384, 0.6546], ["O", 0.5115, 0.4972, 0.6229], ["Ca", 0.4299, 0.9909, 0.7756], ["O", 0.3248, 0.6212, 0.6866], ["O", 0.3553, 0.6695, 0.9666], ["Si", 0.0879, 0.7471, 0.7596], ["O", 0.2835, 0.99, 0.7029], ["Si", 0.9016, 0.8443, 0.9443], ["Si", 0.4604, 0.6095, 0.7001], ["Ca", 0.759, 0.4907, 0.8069], ["O", 0.828, 0.1945, 0.7351], ["O", 0.1543, 0.8492, 0.6218], ["O", 0.4739, 0.287, 0.9223], ["O", 0.1023, 0.233, 0.8955], ["Si", 0.8414, 0.6707, 0.7411], ["O", 0.4533, 0.604, 0.7351], ["Ca", 0.6412, 0.0015, 0.8291], ["O", 0.9879, 0.7897, 0.9229], ["O", 0.0044, 0.5067, 0.9626], ["O", 0.6365, 0.8143, 0.9682], ["O", 0.3943, 0.507, 0.8031], ["Ca", 0.8417, 0.1296, 0.7802], ["O", 0.5085, 0.471, 0.8793], ["Ca", 0.6846, 0.184, 0.6464], ["O", 0.6742, 0.8246, 0.6239], ["Si", 0.9687, 0.1834, 0.7243], ["O", 0.8235, 0.7038, 0.9656], ["O", 0.2345, 0.1068, 0.8365], ["O", 0.6382, 0.8043, 0.8528], ["Si", 0.9239, 0.4928, 0.6549], ["O", 0.9997, 0.097, 0.7504], ["Ca", 0.2244, 0.7491, 0.703], ["O", 0.3102, 0.6419, 0.6222], ["Ca", 0.4688, 0.7975, 0.6497], ["O", 0.0272, 0.023, 0.6188], ["Ca", 0.9645, 0.5969, 0.8784], ["O", 0.607, 0.7505, 0.6865], ["O", 0.0459, 0.6646, 0.6627], ["Ca", 0.1906, 0.5459, 0.9305], ["O", 0.4428, 0.038, 0.8288], ["Si", 0.5018, 0.1751, 0.9464], ["O", 0.6355, 0.3126, 0.6195], ["O", 0.7307, 0.4522, 0.8959], ["Ca", 0.0777, 0.992, 0.7032], ["Ca", 0.2223, 0.2085, 0.9335], ["O", 0.0358, 0.3588, 0.7954], ["O", 0.9499, 0.5012, 0.8344], ["Ca", 0.4926, 0.3729, 0.7313], ["Si", 0.4999, 0.6692, 0.9534], ["O", 0.7679, 0.4696, 0.6641], ["Si", 0.1712, 0.1649, 0.6319], ["O", 0.7449, 0.5223, 0.7248], ["O", 0.1728, 0.8331, 0.9642], ["O", 0.0082, 0.9886, 0.9639], ["Si", 0.9461, 0.3541, 0.8238], ["O", 0.9446, 0.379, 0.6742], ["O", 0.016, 0.7685, 0.7283], ["O", 0.8764, 0.9772, 0.8218], ["O", 0.1827, 0.6738, 0.7513], ["O", 0.5542, 0.1944, 0.685], ["Ca", 0.4854, 0.3179, 0.6531], ["Ca", 0.4195, 0.566, 0.8501], ["Si", 0.785, 0.8144, 0.8368], ["O", 0.5059, 0.9927, 0.6234], ["O", 0.1691, 0.3099, 0.6207], ["O", 0.2308, 0.5088, 0.8762], ["Si", 0.0818, 0.3593, 0.8805], ["Ca", 0.7731, 0.3429, 0.7093], ["O", 0.9018, 0.066, 0.6978], ["Si", 0.5551, 0.3605, 0.8919], ["O", 0.3158, 0.1677, 0.6197]]}, "definitions": "The barrier for holes is the channel's valence edge less the insulator's, and that for electrons is the insulator's conduction edge less the channel's. By our own rule, the glass's valence edge passes over one filled level for every 20 anions, which in oxides usually puts it 0.2 to 0.7 eV under the highest, and with nitrogen can put it further. Its conduction edge passes over up to as many empty levels that are spread over fewer than ten atoms.", "run_times": ["r²SCAN and HSE06 on the channel's crystal (8 atoms): 8 s on 16 vCPUs (Intel Xeon).", "melt, quench and vibrations of the glass with PET-MAD, 6 runs (113 atoms): 1,828 to 2,548 s each on 4 vCPUs (AMD EPYC).", "r²SCAN relaxation of the glass in the DFT code, 6 runs (113 atoms): 233 to 663 s each on 16 vCPUs (AMD EPYC, Intel Xeon).", "levels of the glass in the DFT code, once with HSE06 and twice with dielectric-dependent PBE0, 6 runs (113 atoms): 206 to 513 s each on 16 vCPUs (AMD EPYC, Intel Xeon).", "melt and quench of the insulator on the channel with PET-MAD, 10 runs (288 atoms): 1,222 to 1,606 s each on 16 vCPUs (AMD EPYC).", "r²SCAN relaxation of the stack in the DFT code, 10 runs (384 atoms): 162 to 609 s each on 16 vCPUs (AMD EPYC, Intel Xeon)."]}